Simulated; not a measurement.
{"film": "amorphous SrTiO₃", "guest": "Bi", "charge": "+3", "method": "Plane-wave PAW DFT in our DFT code, at Γ, in fixed periodic cells with one added atom of the guest. Many starts were proposed by a learned potential, and r²SCAN found every structure here, with a cutoff of 330 eV, coarse grids and a held total spin. Energies are single points at those structures, with a free spin and the program's search for lower electronic states, in r²SCAN, r²SCAN+rVV10 and PBEsol at 570 eV, and in HSE06 and DD-PBE0 at 510 eV. (The cutoffs are smooth, and the program's warnings quote their upper ends, 10% higher.) Another method may prefer another site, spin or path than r²SCAN's. DD-PBE0 is PBE0 with 1/ε∞ of exact exchange, here 0.26. A full shell with a wide gap was tested for a magnetic state only in r²SCAN. There is no spin–orbit coupling, and no thermal or zero-point term. A cell's highest filled and lowest empty Kohn–Sham levels are given where they lie at the guest, shifted for its images, which can put them outside the gap.", "cells": "The film is modelled by 6 periodic cells, with no surface, which were chosen from 8 for a low energy and a wide gap. First the learned potential PET-MAD-S 1.6 quenched them from the melt at a median rate of about 60 K/ps, with springs to keep hot anions from pairing. r²SCAN, in an earlier build of our DFT code, then aged each by keeping whichever of over 100 local disturbances lowered it, and r²SCAN+rVV10 relaxed it to zero stress. This record uses 2 of them.", "check_against_measurements": "This film and charge haven't been checked. In the method's main check, which it missed, singly charged ions' barriers in SiO₂ and As₂Se₃ were about a quarter too low. Six looser comparisons were from 56% too low to 31% too high, and four disputed or doubtful measurements were missed by factors of 2 to 9.", "known_errors": "Cells' barriers scatter by a median 21% of their mean. A missed chain leaves a barrier too high, and a missed site too low. Searched twice as hard from another seed, 11 barriers under 2.8 eV moved by a mean of 7% (37% at worst). Higher ones are usually too high: 11 moved by a mean of 12% (39% at worst), mostly downwards. The RPA, at r²SCAN's structures, differed from 113 full shells' barriers by a mean of 4%, and VASP's r²SCAN from 14 barriers by 1%. In cells four times as large, 9 barriers at charge +1 moved by a mean of 1.4%, and 3 other saddles weren't found again. Real films have rarer and deeper traps, and other defects, than a few small cells do.", "film_alone": {"atoms_in_a_cell": {"O": 63, "Sr": 21, "Ti": 21}, "density_g_per_cm3": 4.22, "r²SCAN_permittivity_at_Γ_as_a_median_of_three_cells": {"static": 15.32, "optical": 3.8}, "gap_at_Γ_eV": {"r²SCAN": 3.57, "r²SCAN+rVV10": 3.56, "PBEsol": 3.17, "HSE06": 4.8, "DD-PBE0": 5.67}}, "definitions": "A cell's barrier is the highest top on the lowest chain of hops found that takes the guest from its lowest site to a site at least 10 Å away, and counts from the lowest site. The search, in r²SCAN, pulled the guest from the low sites in many directions, ran elastic bands between some of them, converged the saddles that mattered, and relaxed to both sides of each. The other methods were run only at the first site and r²SCAN's one or two highest tops, so they can miss their own highest. It's that atom's own barrier, with no field and no other defect. The charge is the whole cell's, and the barrier has no correction for its images. The film's strain energy is that of its atoms as they stand, with the guest taken away, over the untouched film. Its lasting change compares the last site with the first, each emptied and relaxed. Two of the film's atoms count as bonded up to 0.33 Å over their covalent radii's sum, unless both are Si, Ge, B or P and they share two or more N, O or C neighbours. A bond is listed as broken or made only if their distance also changes by over 0.5 Å, and a metal's contacts with metals, Si or Ge aren't listed.", "this_charge's_mean_energy_over_the_stablest_at_mid-gap_eV": {"r²SCAN": 0.0, "HSE06": 0.0}, "mean_barrier_eV": {"r²SCAN": 3.37, "r²SCAN+rVV10": 3.38, "PBEsol": 2.96, "HSE06": 3.32, "DD-PBE0": 3.33}, "methods_spread_percent_of_r²SCAN's": 12, "methods_agree_on_the_cells'_order": true, "rates": {"about": "log₁₀ of the rate a second of such a move, from each method's mean barrier, with an assumed prefactor of 10¹³ a second, no field, and the film and the charge unchanged. An error of 0.2 eV is 1.5 powers of ten at 400 °C.", "100 °C": {"r²SCAN": -32.5, "r²SCAN+rVV10": -32.7, "PBEsol": -27.0, "HSE06": -31.8, "DD-PBE0": -32.0, "r²SCAN's_slowest_and_fastest_cells": [-43.7, -21.3]}, "400 °C": {"r²SCAN": -12.2, "r²SCAN+rVV10": -12.3, "PBEsol": -9.2, "HSE06": -11.9, "DD-PBE0": -11.9, "r²SCAN's_slowest_and_fastest_cells": [-18.4, -6.0]}}, "by_cell": {"cell 1": {"search": "11 paths that a learned potential proposed, 349 pulls and 14 bands met 275 sites and 63 converged saddles, in 25,801 force calls, of which the last 5,313 gained little or nothing. It had gone on from a lower site that was found after it first ended.", "barrier_eV": {"r²SCAN": 4.2, "r²SCAN+rVV10": 4.2, "PBEsol": 3.64, "HSE06": 4.12, "DD-PBE0": 4.13}, "r²SCAN": {"lowest_site": {"film's_bonds_changed": {"broken": {"Sr–O": 14, "Ti–O": 1}, "made": {"Sr–O": 10, "Ti–O": 1}}, "neighbours_Å": "O 2.14, O 2.16, O 2.34, O 2.43, O 2.48", "guest's_Bader_charge_e": 1.84, "cell's_moment_μB": 0, "film's_strain_energy_eV": 4.57, "atoms_within_3.6_Å_of_the_guest_xyz": "O 1.42 -1.44 0.71; O -0.51 -1.55 -1.42; O -0.54 0.15 2.27; O -2.31 0.03 -0.75; O 1.55 0.26 -1.92; Ti 1.03 -1.22 -2.79; Ti -1.99 -0.52 -2.51"}, "highest_top": {"distance_from_the_lowest_site_Å": 11.7, "film's_bonds_changed_since_then": {"broken": {"Sr–O": 23, "Ti–O": 1}, "made": {"Sr–O": 17, "Ti–O": 2}}, "neighbours_Å": "O 2.12, O 2.24, O 2.25, O 2.54, O 2.65", "guest's_Bader_charge_e": 1.92, "cell's_moment_μB": 0, "highest_filled_level": {"over_the_film's_valence_edge_eV": -0.53, "share_on_the_guest": 0.13}, "film's_strain_energy_eV": 9.47, "atoms_within_3.6_Å_of_the_guest_xyz": "O 1.85 -0.36 -0.96; O 0.43 -2.00 0.91; O -1.59 -0.92 -1.29; O -1.64 -0.65 1.83; O -0.15 2.43 -1.05; O 0.56 2.02 2.03; Ti -1.33 -2.41 1.40"}, "hops": [{"top_eV": 2.15, "neighbours_at_the_top_Å": "O 2.18, O 2.23, O 2.33, O 2.50, Sr 3.52", "next_site_eV": 1.61, "neighbours_there_Å": "O 2.18, O 2.21, O 2.29, O 2.39, O 2.53", "guest_moves_Å": 3.2, "film's_largest_move_Å": 0.9, "lesser_sites_passed": 2}, {"top_eV": 2.71, "top_is": "the highest point of a pull or a band, as no saddle converged", "neighbours_at_the_top_Å": "O 2.19, O 2.20, O 2.35, O 2.64, O 2.68, Sr 3.28", "next_site_eV": 2.38, "neighbours_there_Å": "O 2.17, O 2.18, O 2.21, O 2.48, Sr 3.20", "guest_moves_Å": 1.6, "film's_largest_move_Å": 0.7}, {"top_eV": 3.78, "neighbours_at_the_top_Å": "O 2.09, O 2.26, O 2.29, O 2.31, O 2.69", "next_site_eV": 0.91, "neighbours_there_Å": "O 2.20, O 2.33, O 2.34, O 2.35, O 2.39", "guest_moves_Å": 3.7, "film's_largest_move_Å": 3.6, "lesser_sites_passed": 2}, {"top_eV": 1.48, "neighbours_at_the_top_Å": "O 2.21, O 2.21, O 2.30, O 2.46, O 2.57", "next_site_eV": 1.15, "neighbours_there_Å": "O 2.16, O 2.16, O 2.33, O 2.35, O 2.58", "guest_moves_Å": 0.5, "film's_largest_move_Å": 1.7, "lesser_sites_passed": 1}, {"top_eV": 1.72, "neighbours_at_the_top_Å": "O 2.14, O 2.18, O 2.23, O 2.41", "next_site_eV": 0.44, "neighbours_there_Å": "O 2.17, O 2.24, O 2.38, O 2.41, O 2.43", "guest_moves_Å": 0.4, "film's_largest_move_Å": 1.7, "lesser_sites_passed": 2}, {"top_eV": 4.2, "neighbours_at_the_top_Å": "O 2.12, O 2.24, O 2.25, O 2.54, O 2.65", "next_site_eV": 1.52, "neighbours_there_Å": "O 2.19, O 2.28, O 2.34, O 2.36, O 2.61, O 2.70", "guest_moves_Å": 4.6, "film's_largest_move_Å": 4.7, "lesser_sites_passed": 7}], "film's_bonds_changed_at_the_end": {"broken": {"Sr–O": 19, "Ti–O": 1}, "made": {"Sr–O": 16, "Ti–O": 3}}, "lasting_change_in_the_film_eV": 2.54}}, "cell 2": {"search": "6 paths that a learned potential proposed, 177 pulls and 11 bands met 94 sites and 33 converged saddles, in 7,525 force calls, of which the last 3,797 gained little or nothing.", "barrier_eV": {"r²SCAN": 2.54, "r²SCAN+rVV10": 2.55, "PBEsol": 2.28, "HSE06": 2.51, "DD-PBE0": 2.53}, "r²SCAN": {"lowest_site": {"film's_bonds_changed": {"broken": {"Ti–O": 1, "Sr–O": 2}, "made": {"Sr–O": 1, "Ti–O": 1}}, "neighbours_Å": "O 2.08, O 2.15, O 2.16, O 2.73", "guest's_Bader_charge_e": 1.82, "cell's_moment_μB": 0, "film's_strain_energy_eV": 4.9, "atoms_within_3.6_Å_of_the_guest_xyz": "O -0.26 -0.44 2.02; O 0.45 -2.05 -0.46; O 2.15 -0.18 -0.16; O -2.08 -1.06 -1.40; O 1.76 2.24 -0.81; O -1.83 2.03 1.23; Ti 2.50 0.82 -1.82; Ti 2.45 -2.13 -0.40; O 1.15 0.63 -3.02; O -2.32 1.89 -1.46; Sr -0.10 -1.53 -2.98; Ti -1.28 1.26 2.92; Sr -3.46 0.11 0.51; Sr 0.14 -2.90 1.95; O 0.44 1.98 2.89"}, "highest_top": {"distance_from_the_lowest_site_Å": 8.5, "film's_bonds_changed_since_then": {"broken": {"Sr–O": 15, "Ti–O": 3}, "made": {"Sr–O": 14, "Ti–O": 2}}, "neighbours_Å": "O 2.03, O 2.31, O 2.38, O 2.65, O 2.65, Sr 3.11", "guest's_Bader_charge_e": 1.79, "cell's_moment_μB": 0, "film's_strain_energy_eV": 5.98, "atoms_within_3.6_Å_of_the_guest_xyz": "O -1.15 1.47 0.79; O -1.99 -1.00 -0.63; O 1.52 -1.08 1.48; O -1.50 -0.87 2.00; O 2.49 0.90 -0.14; O 0.72 1.69 -2.09; O 0.23 -0.91 -2.65; Ti -2.88 0.17 0.91; Ti 2.92 -0.85 0.34; Sr 0.39 -2.87 -1.13; Sr -2.05 0.91 -2.37; Ti 1.94 2.62 -0.99; Sr 1.91 1.58 2.42"}, "hops": [{"top_eV": 1.48, "neighbours_at_the_top_Å": "O 2.06, O 2.06, O 2.43, O 2.69, Sr 3.24", "next_site_eV": 1.24, "neighbours_there_Å": "O 2.05, O 2.13, O 2.16, O 2.40, Sr 3.16", "guest_moves_Å": 2.9, "film's_largest_move_Å": 1.0, "lesser_sites_passed": 1}, {"top_eV": 1.46, "neighbours_at_the_top_Å": "O 2.06, O 2.16, O 2.24, O 2.35, Sr 3.06", "next_site_eV": 1.21, "neighbours_there_Å": "O 2.11, O 2.12, O 2.26, O 2.29, O 2.74, Sr 3.11", "guest_moves_Å": 0.6, "film's_largest_move_Å": 1.3}, {"top_eV": 2.1, "neighbours_at_the_top_Å": "O 2.18, O 2.18, O 2.19, O 2.26, Sr 2.99", "next_site_eV": 1.06, "neighbours_there_Å": "O 2.08, O 2.14, O 2.19, O 2.53, O 2.67", "guest_moves_Å": 2.5, "film's_largest_move_Å": 1.2, "lesser_sites_passed": 2}, {"top_eV": 2.42, "neighbours_at_the_top_Å": "O 2.20, O 2.25, O 2.29, O 2.29, O 2.34", "next_site_eV": 1.52, "neighbours_there_Å": "O 2.17, O 2.20, O 2.21, O 2.25, Sr 3.23", "guest_moves_Å": 3.6, "film's_largest_move_Å": 1.6, "lesser_sites_passed": 3}, {"top_eV": 2.34, "neighbours_at_the_top_Å": "O 2.24, O 2.25, O 2.29, O 2.31, O 2.40, O 2.63, Sr 3.16", "next_site_eV": 2.11, "neighbours_there_Å": "O 2.13, O 2.14, O 2.32, O 2.47, O 2.50, O 2.66, Sr 3.15", "guest_moves_Å": 0.7, "film's_largest_move_Å": 1.4}, {"top_eV": 2.54, "neighbours_at_the_top_Å": "O 2.03, O 2.31, O 2.38, O 2.65, O 2.65, Sr 3.11", "next_site_eV": 1.97, "neighbours_there_Å": "O 2.04, O 2.17, O 2.23, O 2.68, Sr 2.92", "guest_moves_Å": 3.8, "film's_largest_move_Å": 2.1, "lesser_sites_passed": 4}], "film's_bonds_changed_at_the_end": {"broken": {"Sr–O": 11, "Ti–O": 3}, "made": {"Sr–O": 7, "Ti–O": 3}}, "lasting_change_in_the_film_eV": 0.0}}}, "doubts": ["Some of these results are doubtful; see the notes after them."], "notes_on_the_results": {"doubts": ["In cell 1 the guest leaves the film damaged, so a lower way probably exists, which may be a collective one."]}, "run_times": ["further relaxations at one charge, in r²SCAN at the searches' cutoff, in our DFT code, 2 runs (106 atoms): 76 s each on one H100.", "a stretch of the search for hops, in r²SCAN at the searches' cutoff, in our DFT code, 6 runs (106 atoms): 344 to 1,264 s each on one H100.", "searches for saddles and their ends with a learned potential, and not DFT, 6 runs (106 atoms): 417 to 606 s each on one shared H100.", "saddles from proposed paths, in r²SCAN at the searches' cutoff, in our DFT code, 3 runs (106 atoms): 112 to 204 s each on one H100.", "bands that could complete a lower chain, in r²SCAN at the searches' cutoff, in our DFT code, 3 runs (106 atoms): 23 to 47 s each on one H100.", "relaxations of the film with the guest taken out, in r²SCAN at the searches' cutoff, in our DFT code, 3 runs (105 atoms): 277 to 366 s each on 4 vCPUs (AMD EPYC 9755).", "single points in r²SCAN, with the search for lower states, in our DFT code, 8 runs (105 to 106 atoms): 207 to 996 s each on 8 vCPUs (AMD EPYC 9755).", "single points in r²SCAN, then r²SCAN+rVV10, then PBEsol, with the search for lower states, in our DFT code, 5 runs (106 atoms): 177 to 272 s each on 8 vCPUs (AMD EPYC 9755).", "single points in HSE06, then DD-PBE0, with the search for lower states, in our DFT code, 5 runs (106 atoms): 16 to 28 s each on one H100."]}